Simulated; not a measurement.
{"conductor": "CuAl2 (θ phase)", "space_group": "I4/mcm (140)", "shape": "a free-standing (110) film with both faces ending in Al that, as cut, lies 1.35 Å above the next layer, of Al", "atoms_in_the_bare_cut's_repeat": "Al6Cu2", "cover_on_the_upper_face": "H", "nominal_thickness_nm_at_r²SCAN's_lattice": 0.57, "series": ["The (110) films of CuAl2 (θ phase) with both faces ending in Al that, as cut, lies 1.35 Å above the next layer, of Al, with H on the upper face", "Covers on the 0.57 nm (110) film of CuAl2 (θ phase) with both faces ending in Al that, as cut, lies 1.35 Å above the next layer, of Al"], "about": "The ballistic conductance counts the channels that are open along the current, with the atoms at rest. It's the most that this perfect periodic structure could pass, with ideal contacts, and isn't a resistivity: a real line conducts far less once it's longer than a mean free path, and roughness can scatter its surface's states most.", "method": "Plane-wave PAW DFT in VASP, in r²SCAN, PBEsol and RPBE, at 450 eV, with the datasets H, Al and Cu, about 13 Å of vacuum and no dipole correction. The structure is r²SCAN's, and in PBEsol and RPBE it's scaled evenly to that method's own bulk volume, without being relaxed again. The self-consistent run, which gives the work function, has a Gaussian smearing of 0.06 eV, and k-points that span 60 Å or more. In its fixed potential we took the bands and their slopes at 1824 k-points in r²SCAN, on a mesh that is 3 times as fine near the Fermi level. Our own script then continued each level linearly across its cell of that mesh, found the chemical potential at 300 K, and averaged the number of open channels over the electrons' energies. The bulk's values are calculated likewise, along the same direction. The nominal thickness is that of a layer that holds the conductor's atoms at the bulk's mean volume for an atom. The adsorption energy is over the bare film and half of a molecule of H2, at 0 K and with no zero-point energy, so a negative one binds. 1 fΩ m² is 10⁻¹⁵ Ω m², and one quantum is 77.5 µS.", "structure_found_by": "It's a flat cut through the crystal. It keeps r²SCAN's bulk lattice along its plane, in the shortest repeat. PBEsol relaxed all its atoms, both as cut and from a shaken start with no symmetry. The shaken one ended no lower, to within 5 meV, so r²SCAN then relaxed the other. Longer repeats and other packings weren't searched, so it needn't be the lowest form, and a real film might reconstruct or break up. One H atom in each repeat was then set on the upper face at 6 places in turn, and the whole film was shaken and relaxed in PBEsol. Those ended up to 0.27 eV apart, and r²SCAN relaxed the lowest, in any symmetry that it nearly had and that cost it no energy. It did the same for the next that was over 0.02 eV higher, and this is the lower of the two. Other coverages, other orders and starts beneath the face weren't tried. The cover has one atom in each repeat of the bare film, or 4.9 per nm². It's perfectly ordered, so it changes the bands but scatters nothing. Its atoms lie 4.8 Å apart, in rows that are 4.2 Å apart and run at 0° to [001] and 61° to [1-1-1]. r²SCAN's relaxation has 0.1 eV of smearing, and k-points that span 40 Å or more. With those it also tried a start with parallel moments and one with mixed signs. No moment of 0.1 μB stayed that lowers the cell by 3 meV, so the final runs start with no spin.", "tests": "Our sums gave free electrons' exact conductance within 1% in one, two and three dimensions, but they can miscount at a node or a small gap, usually upwards, unless the mesh there is very fine. Several metals' bulk conductances are within about 1% of those that a second code, our DFT code, gave by another method, and CoSi's and CuAl2's within 3%. A finer mesh moved most tested bulks' by at most about 1%. In seven films, of Cu, Ru, Mo, NiAl, MoP, CoSi and NbAs, a cutoff of 600 eV, 5 Å more vacuum, denser k-points or a finer mesh for the bands moved r²SCAN's conductance by at most 1.1%, its excess energy by 0.4% and its work function by 0.03 eV (0.7%). ", "lab_check": "The conductance hasn't been checked against measurements. The work functions missed our check, on 24 clean faces of ten elements, in films of 1.5 nm or more, against Derry, Kern and Worth's recommended values (as arXiv:1902.07811 quotes them). On average r²SCAN's were 0.28 eV (5.9%) off, PBEsol's 0.20 eV (4.2%) and RPBE's 0.41 eV (8.7%), mostly too low, where our mark was 5%. Their changes between faces were 38 to 43% off, against a mark of 35%, though about 89% had the right sign.", "results": {"r²SCAN": {"ballistic_conductance_along": {"[001]": {"in_quanta_of_2e2_over_h_per_nm_of_width": 5.13, "per_area_of_the_cross_section_per_fOhm_m2": 0.704, "the_bulk's_per_fOhm_m2": 1.11, "over_the_bulk's": 0.631, "over_the_bare_film's": 0.814, "quanta_with_the_chemical_potential_shifted_by_eV": {"-0.2": 3.43, "-0.1": 4.54, "+0.1": 4.8, "+0.2": 3.63}, "conductivity_over_the_bulk's_if_all_states_had_one_lifetime": 0.347}, "[1-1-1]": {"in_quanta_of_2e2_over_h_per_nm_of_width": 6.28, "per_area_of_the_cross_section_per_fOhm_m2": 0.861, "the_bulk's_per_fOhm_m2": 0.955, "over_the_bulk's": 0.902, "over_the_bare_film's": 0.872, "quanta_with_the_chemical_potential_shifted_by_eV": {"-0.2": 4.72, "-0.1": 5.91, "+0.1": 4.89, "+0.2": 3.37}, "conductivity_over_the_bulk's_if_all_states_had_one_lifetime": 0.561}}, "density_of_states_at_the_chemical_potential_per_eV_and_atom_of_the_conductor": 0.478, "the_bulk's_density_of_states": 0.309, "mean_of_the_two_faces'_work_functions_eV": 4.48, "adsorption_energy_eV_per_atom": -0.35}, "PBEsol": {"lengths_scaled_by": 1.0025, "ballistic_conductance_along": {"[001]": {"in_quanta_of_2e2_over_h_per_nm_of_width": 5.44, "per_area_of_the_cross_section_per_fOhm_m2": 0.744, "the_bulk's_per_fOhm_m2": 1.14, "over_the_bulk's": 0.651, "over_the_bare_film's": 0.799, "quanta_with_the_chemical_potential_shifted_by_eV": {"-0.2": 3.41, "-0.1": 4.74, "+0.1": 5.11, "+0.2": 4.2}, "conductivity_over_the_bulk's_if_all_states_had_one_lifetime": 0.361}, "[1-1-1]": {"in_quanta_of_2e2_over_h_per_nm_of_width": 6.47, "per_area_of_the_cross_section_per_fOhm_m2": 0.885, "the_bulk's_per_fOhm_m2": 0.983, "over_the_bulk's": 0.9, "over_the_bare_film's": 0.825, "quanta_with_the_chemical_potential_shifted_by_eV": {"-0.2": 4.68, "-0.1": 5.95, "+0.1": 5.19, "+0.2": 3.78}, "conductivity_over_the_bulk's_if_all_states_had_one_lifetime": 0.551}}, "density_of_states_at_the_chemical_potential_per_eV_and_atom_of_the_conductor": 0.514, "the_bulk's_density_of_states": 0.327, "mean_of_the_two_faces'_work_functions_eV": 4.45, "adsorption_energy_eV_per_atom": -0.34}, "RPBE": {"lengths_scaled_by": 1.0202, "ballistic_conductance_along": {"[001]": {"in_quanta_of_2e2_over_h_per_nm_of_width": 5.58, "per_area_of_the_cross_section_per_fOhm_m2": 0.75, "the_bulk's_per_fOhm_m2": 1.13, "over_the_bulk's": 0.664, "over_the_bare_film's": 0.854, "quanta_with_the_chemical_potential_shifted_by_eV": {"-0.2": 3.27, "-0.1": 4.37, "+0.1": 5.03, "+0.2": 4.07}, "conductivity_over_the_bulk's_if_all_states_had_one_lifetime": 0.355}, "[1-1-1]": {"in_quanta_of_2e2_over_h_per_nm_of_width": 6.61, "per_area_of_the_cross_section_per_fOhm_m2": 0.888, "the_bulk's_per_fOhm_m2": 0.971, "over_the_bulk's": 0.915, "over_the_bare_film's": 0.889, "quanta_with_the_chemical_potential_shifted_by_eV": {"-0.2": 4.63, "-0.1": 5.68, "+0.1": 5.17, "+0.2": 3.8}, "conductivity_over_the_bulk's_if_all_states_had_one_lifetime": 0.55}}, "density_of_states_at_the_chemical_potential_per_eV_and_atom_of_the_conductor": 0.563, "the_bulk's_density_of_states": 0.335, "mean_of_the_two_faces'_work_functions_eV": 4.34, "adsorption_energy_eV_per_atom": -0.16}}, "agreement_on_the_conductance_per_area": {"[001]": {"range_across_methods_as_percent_of_their_mean": 6, "it_is": "below the bulk's in every method"}, "[1-1-1]": {"range_across_methods_as_percent_of_their_mean": 3, "it_is": "below the bulk's in every method"}}, "inside_the_film": {"about": "In r²SCAN. The shares of the conductance along [001] weigh each state by its projections on the atoms' spheres, which favour d orbitals.", "layers": 5, "spacings_of_the_top_layers_in_the_bulk_and_here_A": [[1.349, 1.476], [0.77, 0.628], [0.77, 0.912]], "the_cover": {"atoms_per_nm2": 4.9, "height_over_the_conductor's_highest_atom_A": 1.04, "bonds_within_1.25_times_its_shortest_A": {"Al": [1.78, 1.78]}, "percent_of_the_conductance": 1.2}, "percent_of_the_conductance_by_layer_from_the_top": [["Al2", 17.8], ["Al", 6.6], ["Cu2", 45.8], ["Al", 7.5], ["Al2", 20.9]]}, "structure_in_r²SCAN": {"repeat_A": [[4.7938, 0.0, 0.0], [2.3969, 4.2391, 0.0]], "currents'_directions": {"[001]": [1.0, 0.0, 0.0], "[1-1-1]": [0.492, -0.87, 0.0]}, "atoms_A": [["Al", 2.458, 3.414, 7.272], ["Al", 2.538, 0.677, 7.272], ["Al", 4.895, 2.046, 8.538], ["Cu", 6.093, 4.165, 9.472], ["Cu", 3.697, 4.165, 9.428], ["Al", 2.498, 2.046, 10.079], ["Al", 4.898, 3.362, 11.555], ["Al", 0.098, 0.729, 11.555], ["H", 1.3, 4.165, 12.597]]}, "run_times": ["r²SCAN relaxation of a bulk crystal, in VASP, 4 runs (1 to 6 atoms): 12 to 274 s each on 16 vCPUs (AMD EPYC).", "r²SCAN bands of a bulk crystal, in VASP (6 atoms): 454 s on 32 vCPUs (AMD EPYC).", "PBEsol relaxation of a bulk crystal, in VASP, 4 runs (1 to 6 atoms): 6 to 126 s each on 16 vCPUs (AMD EPYC).", "PBEsol bands of a bulk crystal, in VASP (6 atoms): 163 s on 32 vCPUs (AMD EPYC).", "RPBE relaxation of a bulk crystal, in VASP, 4 runs (1 to 6 atoms): 6 to 134 s each on 16 vCPUs (AMD EPYC).", "RPBE bands of a bulk crystal, in VASP (6 atoms): 176 s on 32 vCPUs (Intel Xeon).", "PBEsol relaxation of a film, in VASP, 10 runs (8 to 9 atoms): 37 to 994 s each on 16 vCPUs (AMD EPYC, Intel Xeon).", "r²SCAN relaxation of a film, in VASP, 3 runs (8 to 9 atoms): 440 to 680 s each on 16 vCPUs (AMD EPYC).", "r²SCAN single point of a film, in VASP, 7 runs (8 to 9 atoms): 288 to 768 s each on 16 vCPUs (AMD EPYC, Intel Xeon).", "r²SCAN bands of a film, in VASP, 2 runs (8 to 9 atoms): 3,696 to 8,195 s each on 16 vCPUs (AMD EPYC, Intel Xeon).", "r²SCAN single point of a bulk crystal, in VASP, 2 runs (1 to 6 atoms): 20 to 382 s each on 16 vCPUs (AMD EPYC).", "PBEsol bands of a film, in VASP, 2 runs (8 to 9 atoms): 1,543 to 2,851 s each on 16 vCPUs (AMD EPYC, Intel Xeon).", "PBEsol single point of a bulk crystal, in VASP, 2 runs (1 to 6 atoms): 5 to 424 s each on 16 vCPUs (AMD EPYC).", "RPBE bands of a film, in VASP, 2 runs (8 to 9 atoms): 1,400 to 2,687 s each on 16 vCPUs (Intel Xeon).", "RPBE single point of a bulk crystal, in VASP, 2 runs (1 to 6 atoms): 37 to 441 s each on 16 vCPUs (AMD EPYC).", "PBEsol relaxation of a film, in VASP, which ended unfinished (9 atoms): 947 s on 16 vCPUs (AMD EPYC).", "r²SCAN relaxation of a molecule, in VASP, 2 runs (2 atoms): 26 to 31 s each on 16 vCPUs (AMD EPYC).", "r²SCAN single point of a molecule, in VASP (2 atoms): 12 s on 16 vCPUs (AMD EPYC).", "PBEsol single point of a film, in VASP (8 atoms): 132 s on 16 vCPUs (AMD EPYC).", "PBEsol relaxation of a molecule, in VASP, 2 runs (2 atoms): 6 to 11 s each on 16 vCPUs (AMD EPYC, Intel Xeon).", "PBEsol single point of a molecule, in VASP (2 atoms): 7 s on 16 vCPUs (AMD EPYC).", "RPBE single point of a film, in VASP (8 atoms): 136 s on 16 vCPUs (AMD EPYC).", "RPBE relaxation of a molecule, in VASP, 2 runs (2 atoms): 6 to 25 s each on 16 vCPUs (AMD EPYC).", "RPBE single point of a molecule, in VASP (2 atoms): 8 s on 16 vCPUs (AMD EPYC)."]}